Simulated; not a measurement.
{"formula": "Rb3ScCr2Se6", "space_group": "C2/m", "property": "electric field gradients and quadrupole couplings", "method": {"name": "r²SCAN+rVV10", "program": "dft", "known_error": "In our tests on 74 crystals, none a known magnet or with a U, 83 quadrupole couplings lay typically 10% from the measured ones, but small ones can be far off, and in four salts with nearly degenerate d orbitals Fe's Mössbauer splittings were mostly 1.6 to 3 times too large."}, "notes": ["The gradients are for atoms at rest. Vzz is the tensor's principal value of largest size. A coupling is the size of eQVzz/h, for the isotope's tabulated quadrupole moment Q (Stone, IAEA, INDC(NDS)-0833, 2021). A site's number counts its element's sites in the structure's order.", "The gradients are those of the magnetic state, whose order, uneven filling of the orbitals or slight distortion can give a site a gradient or an asymmetry that the structure's symmetry forbids. Where it makes a site's atoms differ, the largest is given. An NQR line leaves out the hyperfine field of that order, which would split it.", "The remaining notes are on the crystal's structure and ground state.", "Without a U, the gap in r²SCAN+rVV10 of a compound with moments on an open d shell can be several times too narrow.", "r²SCAN+rVV10 can choose the wrong magnetic order, or give one to a crystal that really has none."], "caution": "The crystal's structure or ground state is in some doubt; see the notes after the results.", "structure": {"cell": {"a": 6.723, "b": 11.642, "c": 8.075, "beta": 106.15}, "sites": [["Rb", "2a", 0, 0, 0], ["Rb", "4g", 0, 0.3379, 0], ["Sc", "2d", 0, 0.5, 0.5], ["Cr", "4h", 0, 0.1669, 0.5], ["Se", "4i", 0.2124, 0, 0.6778], ["Se", "8j", 0.2335, 0.3265, 0.6796]], "relaxed_in": "r²SCAN+rVV10", "starting_structure": "a calculated one from the Alexandria database"}, "values": {"sites": {"Rb1": {"Vzz_1e21_V_per_m2": -8.89, "asymmetry": 0.04, "isotope": "87Rb", "quadrupole_coupling_size_MHz": 28.7, "highest_NQR_line_MHz": 14.3}, "Rb2": {"Vzz_1e21_V_per_m2": -8.69, "asymmetry": 0.01, "isotope": "87Rb", "quadrupole_coupling_size_MHz": 28.0, "highest_NQR_line_MHz": 14.0}, "Sc": {"Vzz_1e21_V_per_m2": 1.05, "asymmetry": 0.15, "Vzz_axis": "at 62° to its shortest bond (to Se)", "isotope": "45Sc", "quadrupole_coupling_size_MHz": 5.6, "highest_NQR_line_MHz": 1.2}, "Cr": {"Vzz_1e21_V_per_m2": 0.156, "asymmetry": 0.41, "isotope": "53Cr", "quadrupole_coupling_size_MHz": 0.567, "highest_NQR_line_MHz": 0.291}, "Se1": {"Vzz_1e21_V_per_m2": -10.2, "asymmetry": 0.45}, "Se2": {"Vzz_1e21_V_per_m2": -10.1, "asymmetry": 0.42}}}, "ground_state": {"method": "r²SCAN+rVV10", "program": "dft", "energy_above_hull_meV_per_atom": 19, "magnetic_order": "ferromagnetic", "kind_of_order_is_decided_in_this_method": false}, "notes_on_the_results": {"notes": ["The remaining notes are on the crystal's structure and ground state.", "The magnetic order is undecided, since the lowest states are too close to rank with confidence.", "The gap depends on the order: in r²SCAN+rVV10 and on the same k-points, another state, with opposed spins and no net moment, has a gap that is 0.08 eV wider."]}, "run_times": {"this_property": ["r²SCAN+rVV10 single point with electric field gradients (12 atoms, 192 k-points, spin-polarised): 49 s on 16 vCPUs (Intel Xeon)."]}}